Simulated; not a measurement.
{"material": "amorphous Si₀.₇Nb₀.₃O₂.₁₅ on 4H-SiC", "family": "amorphous insulators on GaN and silicon carbide", "design": {"channel": "4H-SiC", "host": "Si", "guest": "Nb", "share": 0.3, "nitrogen": 0}, "what": "one cell of amorphous Si₀.₇Nb₀.₃O₂.₁₅", "formula": "Nb10O73Si24", "method": "Quenched from the melt with the learned potential PET-MAD, which also gave the vibrations, and relaxed with its cell in r²SCAN (our DFT code). The gap with vibrations is from one snapshot, so its difference from the gap at rest is noisy. A gap is at Γ. It passes over one filled level for every 20 anions, and up to as many empty ones that are spread over fewer than ten atoms. The optical permittivity is from r²SCAN in VASP.", "check_against_measurements": {"summary": "Barriers for holes were compared with 18 photoemission values from three groups, mostly of simple oxides on GaN. A change of insulator within one group's values was 0.63 eV off, against 1.03 eV for predicting no change, but among the metal oxides alone it was hardly better than predicting no change. Barriers for electrons failed the same check (1.6 eV off, no better than no change), and oxynitrides, the interface's own dipole and the other properties are unchecked.", "properties": {"barrier for holes": {"bar": "missed, with an error in a change of 0.63 eV, where 0.5 was allowed and predicting no change gives 1.03", "least_change_taken_as_resolved": "0.65 eV"}}, "failed": {"barrier for electrons": "an error in a change of 1.63 eV, against a bar of 0.50 and 1.60 for predicting no change"}}, "known_limit": "Against 12 measured cases on GaN and SiC, ten of this method's conduction edges were within about 0.8 eV, as often high as low. MgO's was about 3 eV too low, and that of an oxide of Al and Ti 1.5 eV too high. So a change in the barrier for electrons between insulators was no better than predicting none.", "caveats": ["By our own rule, a cell is partly crystallised if its cations' strongest Bragg peak is over half a perfect crystal's. Glassy ones have 0.15 to 0.4 of it, and some lie between.", "The hybrid's gaps of these glasses can miss those of real films by about 2 eV either way. Silica's is 9.9 eV against a measured 8.9 (Afanas'ev and Stesmans, 2000), and MgO's barriers on GaN are 2.3 eV for holes and 0.1 for electrons, against a measured 1.2 and 2.8 (Supardan and colleagues, 2019)."], "quench_ps": 14.1, "partly_crystallised": false, "density_g_cm3": 2.416, "optical_permittivity_zz": 2.335, "gap_ev": {"r2scan": 4.53, "hse06": 5.549, "dielectric_dependent_pbe0": 8.23, "dielectric_dependent_pbe0_with_vibrations": 7.955}, "cations": {"Nb": {"anions_around": 5.0, "median_bond_angstrom": 1.93}, "Si": {"anions_around": 4.0, "median_bond_angstrom": 1.622}}, "largest_force_left_ev_angstrom": 0.036, "structure_from_learned_potential": {"lattice_angstrom": [[12.383, 0.0, 0.0], [0.0, 12.383, 0.0], [0.0, 0.0, 12.383]], "sites_fractional": [["Si", 0.5417, 0.7635, 0.7471], ["Nb", 0.5983, 0.8341, 0.272], ["Si", 0.1883, 0.7756, 0.2523], ["O", 0.3913, 0.5959, 0.9567], ["Si", 0.0592, 0.0913, 0.6599], ["O", 0.3711, 0.4494, 0.4238], ["Nb", 0.6544, 0.5679, 0.1685], ["O", 0.8166, 0.596, 0.953], ["O", 0.5046, 0.0203, 0.5263], ["O", 0.4803, 0.2632, 0.7906], ["O", 0.0088, 0.5635, 0.0626], ["Si", 0.7492, 0.3761, 0.1628], ["O", 0.0525, 0.2954, 0.0506], ["O", 0.1614, 0.1629, 0.1789], ["O", 0.5895, 0.1902, 0.6176], ["O", 0.907, 0.1958, 0.9332], ["O", 0.4731, 0.3767, 0.6039], ["O", 0.5924, 0.6452, 0.0161], ["Nb", 0.9525, 0.7037, 0.6108], ["Si", 0.9889, 0.101, 0.4373], ["Nb", 0.3676, 0.2496, 0.9045], ["Si", 0.9968, 0.892, 0.7767], ["O", 0.954, 0.9793, 0.8663], ["O", 0.2166, 0.5104, 0.0508], ["O", 0.1518, 0.6663, 0.1898], ["O", 0.2953, 0.1067, 0.353], ["O", 0.4821, 0.9278, 0.1956], ["Nb", 0.2066, 0.2084, 0.3233], ["Si", 0.2981, 0.1215, 0.6819], ["O", 0.0897, 0.8094, 0.8205], ["O", 0.2432, 0.4755, 0.6323], ["O", 0.6583, 0.4324, 0.0837], ["O", 0.3742, 0.9819, 0.0415], ["O", 0.7784, 0.4934, 0.2244], ["O", 0.3436, 0.4014, 0.9082], ["O", 0.6926, 0.9693, 0.2531], ["Si", 0.9324, 0.3064, 0.0012], ["O", 0.0873, 0.0992, 0.9811], ["Si", 0.6024, 0.1073, 0.5168], ["Si", 0.1923, 0.5915, 0.6651], ["O", 0.8465, 0.321, 0.0983], ["O", 0.7106, 0.0337, 0.5134], ["O", 0.1826, 0.1154, 0.6244], ["O", 0.2511, 0.2327, 0.0029], ["Si", 0.9931, 0.1046, 0.8902], ["Si", 0.4504, 0.9413, 0.614], ["O", 0.2325, 0.2936, 0.467], ["O", 0.3638, 0.0096, 0.6835], ["O", 0.4641, 0.6872, 0.6752], ["O", 0.2864, 0.1646, 0.804], ["Si", 0.3378, 0.4868, 0.0065], ["O", 0.2785, 0.3408, 0.2593], ["O", 0.3506, 0.5802, 0.2685], ["O", 0.6627, 0.7127, 0.7641], ["O", 0.0465, 0.9824, 0.4337], ["O", 0.7045, 0.2896, 0.2496], ["O", 0.9996, 0.6156, 0.8589], ["O", 0.9104, 0.809, 0.7211], ["O", 0.049, 0.9621, 0.6797], ["O", 0.5024, 0.7633, 0.8745], ["Si", 0.3815, 0.7165, 0.5767], ["O", 0.2626, 0.7456, 0.3557], ["O", 0.6044, 0.1747, 0.4051], ["Si", 0.1109, 0.6881, 0.8626], ["Si", 0.5921, 0.2341, 0.2893], ["Si", 0.4701, 0.6939, 0.9807], ["O", 0.4728, 0.7529, 0.3018], ["O", 0.8786, 0.8689, 0.3701], ["O", 0.2589, 0.6866, 0.6065], ["O", 0.5522, 0.5351, 0.2581], ["O", 0.409, 0.4421, 0.106], ["O", 0.4207, 0.769, 0.0719], ["Nb", 0.3257, 0.3799, 0.5408], ["Si", 0.9392, 0.5448, 0.9522], ["Si", 0.3769, 0.8818, 0.1238], ["O", 0.6568, 0.8455, 0.4063], ["O", 0.0334, 0.1505, 0.7735], ["O", 0.5019, 0.3272, 0.2983], ["O", 0.6757, 0.7249, 0.2008], ["O", 0.7537, 0.8199, 0.9539], ["O", 0.8717, 0.0868, 0.379], ["O", 0.5367, 0.8842, 0.6973], ["O", 0.3887, 0.8446, 0.5527], ["O", 0.1986, 0.6199, 0.7934], ["O", 0.2618, 0.8558, 0.1785], ["Si", 0.1386, 0.1953, 0.0566], ["Nb", 0.7669, 0.9721, 0.3819], ["Nb", 0.7088, 0.6985, 0.9124], ["Si", 0.3755, 0.6785, 0.349], ["O", 0.4674, 0.1873, 0.9951], ["O", 0.9281, 0.4169, 0.9282], ["O", 0.0164, 0.778, 0.4934], ["O", 0.0778, 0.8307, 0.2921], ["O", 0.1525, 0.6992, 0.9847], ["O", 0.3709, 0.212, 0.6161], ["Si", 0.1329, 0.6075, 0.0765], ["Nb", 0.5088, 0.0627, 0.0814], ["O", 0.4144, 0.6506, 0.4703], ["O", 0.0656, 0.6, 0.6332], ["Nb", 0.3959, 0.4305, 0.2606], ["O", 0.9782, 0.1302, 0.5655], ["Si", 0.49, 0.2623, 0.6627], ["Si", 0.0078, 0.8645, 0.396], ["O", 0.8391, 0.6369, 0.5725], ["O", 0.0615, 0.1882, 0.3774], ["O", 0.5551, 0.1467, 0.2018], ["O", 0.6153, 0.0072, 0.0144]]}, "structure_after_r2scan": {"lattice_angstrom": [[12.322, 0.039, -0.05], [0.039, 12.332, -0.136], [-0.05, -0.136, 12.537]], "sites_fractional": [["Si", 0.5458, 0.7604, 0.7494], ["Nb", 0.5976, 0.8345, 0.2766], ["Si", 0.1884, 0.777, 0.2511], ["O", 0.3891, 0.5954, 0.9583], ["Si", 0.0614, 0.0896, 0.6584], ["O", 0.3785, 0.4464, 0.4246], ["Nb", 0.6567, 0.5644, 0.1719], ["O", 0.8088, 0.5926, 0.961], ["O", 0.5109, 0.0173, 0.5331], ["O", 0.4813, 0.2622, 0.7906], ["O", 0.0052, 0.5653, 0.063], ["Si", 0.7506, 0.37, 0.1665], ["O", 0.0536, 0.2955, 0.0456], ["O", 0.1584, 0.1642, 0.1747], ["O", 0.5898, 0.1968, 0.6137], ["O", 0.9056, 0.1947, 0.9295], ["O", 0.4716, 0.3821, 0.6109], ["O", 0.5915, 0.6395, 0.0236], ["Nb", 0.9524, 0.7103, 0.5956], ["Si", 0.9922, 0.1057, 0.4364], ["Nb", 0.3701, 0.2481, 0.9048], ["Si", 0.9927, 0.8914, 0.7693], ["O", 0.9506, 0.9801, 0.8588], ["O", 0.2134, 0.5111, 0.0462], ["O", 0.1545, 0.6676, 0.1857], ["O", 0.2955, 0.1086, 0.3451], ["O", 0.4827, 0.9272, 0.1982], ["Nb", 0.2058, 0.2106, 0.3183], ["Si", 0.3004, 0.1247, 0.6822], ["O", 0.0806, 0.8049, 0.8164], ["O", 0.2404, 0.4799, 0.6257], ["O", 0.6564, 0.4243, 0.0906], ["O", 0.3722, 0.9809, 0.0452], ["O", 0.7808, 0.4884, 0.2267], ["O", 0.3448, 0.3997, 0.9103], ["O", 0.6939, 0.9679, 0.2555], ["Si", 0.931, 0.3047, 0.0006], ["O", 0.0884, 0.0983, 0.9753], ["Si", 0.6043, 0.1083, 0.5173], ["Si", 0.1867, 0.5941, 0.6643], ["O", 0.8474, 0.3153, 0.0991], ["O", 0.7166, 0.0397, 0.5158], ["O", 0.1856, 0.111, 0.6237], ["O", 0.2551, 0.2294, 0.0037], ["Si", 0.9931, 0.1043, 0.8853], ["Si", 0.4559, 0.9421, 0.6207], ["O", 0.236, 0.295, 0.4629], ["O", 0.3721, 0.0156, 0.6893], ["O", 0.4623, 0.6875, 0.6792], ["O", 0.2836, 0.1704, 0.8021], ["Si", 0.3366, 0.4869, 0.0081], ["O", 0.2788, 0.3424, 0.2594], ["O", 0.3502, 0.5796, 0.2763], ["O", 0.6677, 0.7105, 0.763], ["O", 0.0526, 0.9878, 0.4286], ["O", 0.7088, 0.2844, 0.2535], ["O", 0.99, 0.6126, 0.8615], ["O", 0.9052, 0.8127, 0.7077], ["O", 0.0504, 0.9602, 0.6769], ["O", 0.5146, 0.7528, 0.879], ["Si", 0.3776, 0.7191, 0.5833], ["O", 0.2597, 0.749, 0.356], ["O", 0.602, 0.1673, 0.4024], ["Si", 0.1013, 0.6849, 0.8614], ["Si", 0.5948, 0.2297, 0.2891], ["Si", 0.4722, 0.6898, 0.9849], ["O", 0.472, 0.7542, 0.3107], ["O", 0.8808, 0.8719, 0.3732], ["O", 0.2549, 0.6929, 0.6157], ["O", 0.5539, 0.5343, 0.26], ["O", 0.406, 0.4445, 0.1085], ["O", 0.4221, 0.7699, 0.0718], ["Nb", 0.3268, 0.3822, 0.5391], ["Si", 0.9326, 0.544, 0.9551], ["Si", 0.3772, 0.8824, 0.1266], ["O", 0.6579, 0.8506, 0.4089], ["O", 0.0346, 0.1497, 0.7713], ["O", 0.5046, 0.3243, 0.2958], ["O", 0.6743, 0.7228, 0.2072], ["O", 0.7508, 0.8144, 0.957], ["O", 0.8734, 0.0899, 0.38], ["O", 0.5392, 0.8828, 0.7052], ["O", 0.3891, 0.8468, 0.5606], ["O", 0.1894, 0.615, 0.7929], ["O", 0.263, 0.8562, 0.1808], ["Si", 0.1399, 0.1946, 0.0526], ["Nb", 0.7685, 0.976, 0.383], ["Nb", 0.7014, 0.6945, 0.9139], ["Si", 0.3736, 0.6814, 0.3548], ["O", 0.4722, 0.1814, 0.9898], ["O", 0.9228, 0.4151, 0.9311], ["O", 0.0284, 0.7844, 0.4887], ["O", 0.0759, 0.8331, 0.2868], ["O", 0.1451, 0.7, 0.9821], ["O", 0.3706, 0.2147, 0.6163], ["Si", 0.1299, 0.6095, 0.0731], ["Nb", 0.5096, 0.0598, 0.0791], ["O", 0.4068, 0.6525, 0.476], ["O", 0.0599, 0.6029, 0.6293], ["Nb", 0.3982, 0.4304, 0.2624], ["O", 0.9825, 0.1318, 0.5643], ["Si", 0.4896, 0.2663, 0.6641], ["Si", 0.0121, 0.8688, 0.3932], ["O", 0.8403, 0.6492, 0.5436], ["O", 0.0615, 0.1939, 0.3768], ["O", 0.5596, 0.1435, 0.1986], ["O", 0.6138, 0.9954, 0.0152]]}, "run_times": ["r²SCAN and HSE06 on the channel's crystal in our DFT code (8 atoms): 8 s on 16 vCPUs (Intel Xeon).", "melt, quench and vibrations of the glass with PET-MAD, 6 runs (107 atoms): 1,964 to 2,079 s each on 4 vCPUs (AMD EPYC).", "r²SCAN relaxation of the glass in our DFT code, 6 runs (107 atoms): 195 to 845 s each on 16 vCPUs (AMD EPYC).", "levels of the glass in our DFT code, once with HSE06 and twice with dielectric-dependent PBE0, 6 runs (107 atoms): 280 to 565 s each on 16 vCPUs (AMD EPYC, Intel Xeon).", "melt and quench of the insulator on the channel with PET-MAD, 10 runs (284 atoms): 806 to 1,575 s each on 16 vCPUs (AMD EPYC, Intel Xeon).", "r²SCAN relaxation of the stack in our DFT code, 10 runs (380 atoms): 199 to 353 s each on 16 vCPUs (AMD EPYC, Intel Xeon)."]}